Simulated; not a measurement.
{"property": "XPS core-level shifts at a defect", "host": "α-Al₂O₃", "formula": "Al2O3", "space_group": "R-3c", "defect": "N on a site of O next to Zr on a site of Al", "symbol": "N_O–Zr_Al(0)", "charge": 0, "series": ["Core-level shifts of Zr in α-Al₂O₃", "Core-level shifts of N in α-Al₂O₃", "Core-level shifts of the host's atoms around a guest on a site of O next to Zr on a site of Al in α-Al₂O₃"], "method": "Every value is calculated by DFT, and not measured, in the plane-wave PAW program VASP 6.6.1. The cell has 190 sites, on a lattice from r²SCAN in our DFT code, with one mean-value k-point, a cutoff of 410 eV and the PAW files Al_GW, N, O and Zr_sv. The start is the lowest state of this charge in an earlier search of many sites, shapes and spins, in r²SCAN and HSE06. Its relaxation is in the meta-GGA r²SCAN, as a closed shell. That state's bonds, charges and core levels are used to choose at most three atoms, within 5.5 Å of the defect. On that structure, r²SCAN, the screened hybrid HSE06 and the GGA PBEsol give each one's binding energy as the difference of two total energies (ΔSCF), without and with a whole core hole. Its electron leaves the cell, the valence electrons relax, and the atoms and the other core electrons are held. The hole has no spin, and there is no spin–orbit coupling. Such an energy holds a constant of the PAW file, so only its shift is given, from a reference in the same supercell. Our own code aligns each cell with the perfect one by its far atoms' core levels, and takes out the potential of a charged defect's images, as Kumagai and Oba's point charges (Phys. Rev. B 89, 195205) in the crystal's calculated static permittivity. Bader charges are from critic2, with the smooth valence density summed in the whole density's basins, so they can differ from all-electron ones. The warm-ups start from neutral atoms' density, which in a charged cell draws a harmless warning from VASP's mixer (BRMIX).", "definitions": "A positive shift is to a higher binding energy. It's that between two peaks of one sample, with one Fermi level, in the limit of few defects. A defect that moves the Fermi level also moves all the peaks together, which isn't counted. A charged defect's own potential is counted, with no screening by free carriers or by a nearby defect of the other sign. The initial-state part is from the Kohn–Sham core level in the ground state, and the screening part is the rest, which is negative where the electrons screen the hole better than at the reference. The final state is the one that an SCF with a closed shell reached, and there are no satellites, widths or intensities. Few atoms lie beside a dilute defect, so a shift doesn't show that its peak could be seen. A small v is a vacancy.", "lab_check": "This method missed its lab check, whose mark was a mean miss of 25%. On 36 shifts of a host's atom with one or two known bonds changed, r²SCAN's mean miss was 0.63 eV, or 56% of the measured shifts' mean size (59% in HSE06 and 52% in PBEsol). Of the 34 that were measured at 0.3 eV or more, it gave 33 the right sign and 1 almost no shift, but it gave the smaller shift of Si–H in silicon the wrong sign. All are lines of O, C, Si, Ge or As, so no metal's line was checked, and none was measured at a lone defect in a bulk crystal. They are of the same bond at a surface, at an interface or in a film, where its strain, screening and charge differ. Our shift was too large in 13 of the 14 where our defect was charged (mostly O–H), and too small in 15 of the 22 where it was neutral. On 6 shifts between two forms of a guest, mostly in heavily doped or implanted samples, r²SCAN's mean miss was 2.55 eV (89%), with every sign right. Most of that miss is from two shifts in SiO₂ between forms of opposite charge, which it made about 2.5 times too large.", "known_error": "In our tests in r²SCAN, a cell about twice as large moved 35 shifts at 16 charged defects by a mean 0.02 eV (1.5% of their mean size) and at most 0.08, and 12 shifts at 6 neutral ones by a mean 0.04 eV (6%) and at most 0.15, at a deep defect in silicon. A cutoff of 600 eV with harder PAW files for the light elements moved 20 shifts by a mean 0.01 eV (0.7%). Like atoms' core levels in the perfect cells differ by up to 0.04 eV, and mostly by under 0.01, so a shift of under 0.1 eV means little. Searching 61 defects again, with three times the random moves, found a lower state at 7 of their 183 stable charges (4%).", "notes": ["In our tests on a few gas molecules, the frozen core of this PAW file for Al put two Al 2p shifts a mean 0.15 eV (12%) off all-electron ΔSCF's in PySCF."], "lines": [{"line": "Zr 3d", "atom": "Zr1", "which": "the defect's own Zr", "neighbours_in_r²SCAN": "1 N at 1.91 Å and 5 O at 2.01 to 2.24 Å", "Bader_charge_in_r²SCAN_e": 2.51, "against": "the line of Zr_Al(+1) in the same crystal", "shift_eV": {"r²SCAN": -1.6, "HSE06": -1.64, "PBEsol": -1.51}, "agreement_between_methods": "The three methods agree on the sign. They span 0.13 eV, or 8% of their mean size.", "parts_in_r²SCAN_eV": {"initial_state": -1.51, "screening": -0.09}, "alignment_and_images_included_in_r²SCAN_eV": -0.34, "reference_sites_in_r²SCAN": [{"neighbours": "6 O at 1.98 to 2.15 Å", "Bader_charge_e": 2.63}]}, {"line": "N 1s", "atom": "N2", "which": "the defect's own N", "neighbours_in_r²SCAN": "3 Al at 1.84 to 1.94 Å and 1 Zr at 1.91 Å", "Bader_charge_in_r²SCAN_e": -2.03, "against": "the line of N_O(-1) in the same crystal", "shift_eV": {"r²SCAN": 0.96, "HSE06": 0.94, "PBEsol": 0.92}, "agreement_between_methods": "The three methods agree on the sign. They span 0.04 eV, or 4% of their mean size.", "parts_in_r²SCAN_eV": {"initial_state": 1.29, "screening": -0.33}, "alignment_and_images_included_in_r²SCAN_eV": 0.44, "reference_sites_in_r²SCAN": [{"neighbours": "4 Al at 1.82 to 1.89 Å", "Bader_charge_e": -2.32}]}, {"line": "Al 2p", "atom": "Al3", "which": "the Al whose bonds the defect changes most, or one of several such, which is on or near a site of its own, 1.8 Å from the nearest part of the defect", "neighbours_in_r²SCAN": "1 N at 1.84 Å and 5 O at 1.86 to 2.01 Å", "Bader_charge_in_r²SCAN_e": 2.5, "against": "the line of Al in the perfect crystal", "shift_eV": {"r²SCAN": -0.56, "HSE06": -0.56, "PBEsol": -0.53}, "agreement_between_methods": "The three methods agree on the sign. They span 0.03 eV, or 5% of their mean size.", "parts_in_r²SCAN_eV": {"initial_state": -0.41, "screening": -0.15}, "alignment_and_images_included_in_r²SCAN_eV": 0.1, "reference_sites_in_r²SCAN": [{"neighbours": "6 O at 1.86 to 1.97 Å", "Bader_charge_e": 2.51}]}], "structure_in_r²SCAN": {"shape": "One Zr lies on a 6-fold site of Al, with 1 N at 1.91 Å and 5 O at 2.01 to 2.24 Å. One N lies on a 4-fold site of O, with 3 Al at 1.84 to 1.94 Å and 1 Zr at 1.91 Å. Those two atoms are 1.91 Å apart.", "largest_force_eV_per_Å": 0.03, "triplet_above_the_closed_shell_at_this_structure_and_k_point_eV": 5.02, "nearest_and_most_shifted_atoms": {"columns": "atom, x, y and z (Å from the defect's middle), Bader charge (e), and initial-state shift (eV; Al 2p, N 1s, O 1s and Zr 3d) from its own site in the perfect crystal, or for one of the defect's own atoms from its reference", "rows": ["Zr1 -0.893 0.065 -0.337 +2.51 -1.51", "N2 0.893 -0.065 0.338 -2.03 +1.29", "Al3 1.494 1.457 1.173 +2.50 -0.41", "Al4 1.483 -1.298 1.648 +2.50 -0.37", "Al5 1.501 -1.326 -1.000 +2.50 -0.30", "O6 -1.766 1.731 0.360 -1.57 +0.34", "O7 -1.946 -1.500 0.354 -1.57 +0.32", "O8 -0.229 1.401 -1.913 -1.60 +0.14", "O9 -0.165 -1.237 -1.921 -1.60 +0.04", "O10 -2.461 0.012 -1.931 -1.62 -0.04", "O11 2.988 -1.371 0.302 -1.67 -0.31", "O12 0.715 -2.623 0.324 -1.68 -0.17", "O13 2.205 0.178 2.544 -1.67 -0.20", "O14 2.398 0.058 -1.875 -1.68 -0.08", "O15 3.144 1.565 0.327 -1.68 -0.07", "O16 -0.212 -1.443 2.490 -1.68 +0.01", "O17 -2.569 0.165 2.449 -1.68 +0.18"]}, "references": {"N_O(-1)": "One N lies on a 4-fold site of O, with 4 Al at 1.82 to 1.89 Å.", "Zr_Al(+1)": "One Zr lies on a 6-fold site of Al, with 6 O at 1.98 to 2.15 Å."}, "primitive_cell_Å": ["-4.7596 0.0000 0.0000", "2.3798 -4.1219 0.0000", "-2.3798 1.3740 4.3321"], "supercell_matrix": [[-2, -3, -1], [0, 2, -1], [3, 0, -1]], "nearest_image_Å": 12.7}, "run_times": ["r²SCAN relaxation in VASP, with core levels and a triplet's single point, 3 runs (190 atoms): 639 to 839 s each on 16 vCPUs (AMD EPYC).", "r²SCAN relaxation of the perfect cell in VASP, with core levels and Bader charges (190 atoms): 284 s on 16 vCPUs (AMD EPYC).", "r²SCAN single point in VASP, and its Bader charges in critic2, 4 runs (190 atoms): 164 to 300 s each on 16 vCPUs (AMD EPYC, Intel Xeon).", "r²SCAN single points without a core hole and with each, in VASP, from a semilocal warm-up, 5 runs (190 atoms): 305 to 742 s each on 16 vCPUs (AMD EPYC, Intel Xeon).", "HSE06 single point without a core hole, in VASP, from a semilocal warm-up, 4 runs (190 atoms): 892 to 1,270 s each on 16 vCPUs (AMD EPYC, Intel Xeon).", "HSE06 single point with a core hole, in VASP, from a semilocal warm-up, 7 runs (190 atoms): 904 to 1,501 s each on 16 vCPUs (AMD EPYC, Intel Xeon).", "PBEsol single points without a core hole and with each, in VASP, from a semilocal warm-up, 5 runs (190 atoms): 177 to 442 s each on 16 vCPUs (AMD EPYC, Intel Xeon).", "PBEsol single point without a core hole, in VASP, from a semilocal warm-up (190 atoms): 63 s on 16 vCPUs (Intel Xeon)."]}